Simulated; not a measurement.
{"formula": "BaNi3Si2", "space_group": "C2/m", "property": "band gap", "method": {"name": "HSE06, without phonons or spin–orbit coupling", "program": "dft", "known_error": "In our tests HSE06 closed several narrow gaps, of up to 0.3 eV, and an optical one of 0.75 eV. A zero can also be false where the real crystal has a lower symmetry."}, "values": {"band_gap_eV": 0.0}, "structure": {"cell": {"a": 14.784, "b": 3.877, "c": 7.917, "beta": 113.06}, "sites": [["Ba", "4i", 0.1443, 0, 0.062], ["Ni", "4i", 0.0386, 0, 0.3896], ["Ni", "4i", 0.3128, 0, 0.5498], ["Ni", "4i", 0.412, 0, 0.3698], ["Si", "4i", 0.1797, 0, 0.6324], ["Si", "4i", 0.474, 0, 0.7496]], "relaxed_in": "r²SCAN", "starting_structure": "a calculated one from the Alexandria database"}, "ground_state": {"method": "r²SCAN", "program": "dft", "energy_above_hull_meV_per_atom": 96, "band_gap_eV": 0.0, "magnetic_order": "none"}, "notes_on_the_results": {"notes": ["The remaining notes are on the crystal's structure and ground state.", "Another structure of this formula, one from Alexandria in space group P6_3/mmc, lies 54 meV per atom below the crystal."]}, "run_times": {"this_property": ["HSE06 single point with band energies (12 atoms, 80 k-points, bands at 12 k-points): 67 s on 16 vCPUs (Intel Xeon)."]}}